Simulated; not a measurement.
{"fragment": "SiH3Cl", "formula": "SiH3Cl", "covered_by": "CH2CHCH2*, 7 in the cell, or 4.4 a nm²", "face": "MnP-type RhSi(011)", "about": "Part of a network of reactions for the thermal atomic layer deposition of RhSi on itself. The slab was cut from the crystal at rev-vdW-DF2's lattice (a = 5.570, b = 3.107, c = 6.393 Å), and is 7.0 Å thick, with its lowest 50% of atoms held and Si outermost. In rev-vdW-DF2 it had the lowest surface energy of 38 endings of 9 low-index faces that aren't polar, each in its smallest cell, at chemical potentials midway between those of the film's equilibria with its two neighbouring solids. In rev-vdW-DF2's tests of this slab with Cl, CO and an adatom, a finer k-mesh than the energies' moved an energy of adsorption by up to 0.02 eV (1.2%), and more held layers by 0.05 eV (3.8%), where the percentages are of those energies' mean size. The film is taken to be this form of the crystal, though it may grow in another, or be amorphous.", "method": "Plane-wave PAW DFT in our DFT code. rev-vdW-DF2 made the structures and vibrations, from starts that learned potentials proposed, and r²SCAN+rVV10, optB88-vdW and RPBE are single points on those structures. optB88-vdW is close kin to rev-vdW-DF2, so their agreement shows little. RPBE has no dispersion, so it binds large fragments too weakly, to the slab and to each other. A star marks what is adsorbed. Energies are electronic, with no zero-point energy unless they say so. PET-MAD ran with D3 dispersion. The slab is Rh48Si48, with its lowest 48 atoms held, in a cell of 1.58 nm² by 27.5 Å, with a dipole correction. Its k-mesh is 2×2 shifted for structures and 2×2 shifted for energies, which are extrapolated from a Gaussian smearing of 0.2 eV. Each energy had a search for lower electronic states. rev-vdW-DF2's also tested for a magnet, and the other methods have spin only where it found one. In a bond or a structure the slab's atoms are marked (s) and the layer's (l), and z is from the slab's highest atom under the layer alone. Atoms count as bonded within 1.22 times the sum of their covalent radii plus 0.1 Å, and hollows of different stacking aren't told apart. Wavenumbers are with the slab held still, so by the reduced mass the stretch of a bond to one of its atoms is too low, by up to about half where that atom is much the lighter. The layer is held still too, so the stretch of a heavy atom's bond to one of its light atoms can be several times too low. The layer's copies are spectators, and whatever the equation names is added to them. Every structure has that same count, which stay whole on the slab but are arranged anew, and its energy is taken against the layer alone, as its own search arranged it, which needn't be the lowest way. What is added can squeeze the spectators into the rest of a small cell, which can cost more than on a wide face at this coverage. Only a metal atom that is added, bare or in a complex, may bond to spectators, and not if one of its ligands is their like. Any other bond to one counts as another species, and so as another step. Whether such a layer would form, or last at a process's temperature, isn't tested here.", "the_layer_alone_in_rev-vdW-DF2": {"copies_by_their_bonds": {"C to 1 Si": 4, "C to 1 Rh (×2); C to 1 Si": 2, "C to 1 Rh; C to 1 Si (×2)": 1}}, "known_errors": ["Against 9 binding energies of H, O and small molecules on Ru, Rh and Ir, derived from measurements, the mean absolute error was 0.33 eV (29% of the mean size) in rev-vdW-DF2, 0.49 (43%) in r²SCAN+rVV10, 0.33 (29%) in optB88-vdW and 0.29 (25%) in RPBE. In rev-vdW-DF2, all of them were too strong. RPBE's error is mostly that of NH₃ and two alkanes, which it binds too weakly or not at all. In rev-vdW-DF2, 7 differences between them of over 0.2 eV (0.61 on average) were 25% off, and 100% had the right sign. So rev-vdW-DF2 missed our pass mark (0.2 eV and 25%, with differences under 50% off and 85% right in sign). Trends between faces are barely tested. No measured case had a halogen, a precursor or a large ligand, or was on Mo or a compound.", "That check is of clean faces. Among spectators only two values were checked, water's binding among O on Ru and CO's barrier to burning among O on Rh (with 0.44 of a layer, against the measured 0.5), and the mean absolute error was 0.18 eV (20% of the mean size) in rev-vdW-DF2, 0.33 (37%) in r²SCAN+rVV10, 0.18 (21%) in optB88-vdW and 0.27 (30%) in RPBE. These are too few for a pass.", "A lower arrangement may exist. A fragment that is no step's reactant has seldom had such a start.", "Of 161 random states and tops on covered faces, a search twice as long from another seed found one lower by over 0.1 eV for 29 (18%), by 1.12 eV at most, and only a higher one for 25. It found one for 1 of the 2 that had none.", "In 14 random cases with no spin in the narrower cells, VASP's r²SCAN+rVV10 gave the saddles' heights over their two ends within 0.008 eV of this program's on average (1.0% of their mean size), and 0.04 eV at worst."], "search": "The learned potential PET-MAD relaxed 56 starts, and then 32 changes to the lowest. The starts brought the free molecule down onto the layer or into a hole in it, or took its poses from the clean face, so a lower form may lie behind a barrier. One more had DFT's state on the clean face, held while the spectators settled. Another learned potential relaxed the lowest again. DFT relaxed 6 of the proposed structures.", "reaction": "SiH3Cl(g) → SiH3Cl*", "its_energy_eV": {"covered": {"rev-vdW-DF2": -0.33, "r²SCAN+rVV10": -0.35, "optB88-vdW": -0.43, "RPBE": 0.12, "range": "0.55 eV, 179% of their mean size (0.10 eV without RPBE)", "signs": "differ, but only by RPBE's"}, "clean": {"rev-vdW-DF2": -0.61, "r²SCAN+rVV10": -0.69, "optB88-vdW": -0.55, "RPBE": 0.08}}, "rise_from_the_clean_face_eV": {"rev-vdW-DF2": 0.28, "r²SCAN+rVV10": 0.34, "optB88-vdW": 0.12, "RPBE": 0.04, "range": "0.30 eV, 154% of their mean size (0.22 eV without RPBE)", "signs": "agree"}, "in_rev-vdW-DF2": {"bonded": "it lies clear of the slab", "bonded_on_the_clean_face": "Si to 1 Rh; H to 1 Rh", "bonds_to_the_slab_Å": "none, and the nearest contact is 4.54 Å", "own_bonds_Å": {"Si1–H2": 1.49, "Si1–H3": 1.49, "Si1–H4": 1.48, "Si1–Cl5": 2.08}, "bader_charge_e": -0.01, "bader_charges_e": {"Si1": 2.69, "H2": -0.65, "H3": -0.65, "H4": -0.65, "Cl5": -0.76}, "work_function_eV": {"the_layer_alone": 4.34, "with_it": 4.37}, "wavenumbers_cm-1": "26 35 48 66 70 187 514 632 640 908 917 922 2182 2194 2210", "to_the_nearest_spectators_Å": ["H4–H(l) 2.25", "Cl5–H(l) 3.07", "Si1–C(l) 3.74"], "structure_Å": "Si1 0.00 0.00 4.98; H2 -0.09 1.39 5.49; H3 -0.83 -0.92 5.80; H4 -0.41 -0.06 3.55; Cl5 1.98 -0.61 5.12; H(l) -2.19 -0.02 2.18; H(l) 3.31 -0.39 2.37; C(l) 1.05 2.24 2.17"}, "notes": ["SiH3Cl* is bound differently on the clean face (Si to 1 Rh; H to 1 Rh), so the two faces' values are of unlike states."], "doubts": ["Some of these results are doubtful; see the notes after them."], "notes_on_the_results": {"doubts": ["In rev-vdW-DF2 1 of 6 starts of SiH3Cl* didn't stay as they were. The lowest of those became SiHCl* + 2 H*, 0.26 eV above the given state, which may be short-lived.", "In rev-vdW-DF2 3 of 5 starts of SiH3Cl* on the clean face didn't stay as they were. The lowest of those became SiH2* + Cl* + H*, 1.19 eV below the given state, which may be short-lived."]}, "run_times": ["a search for a fragment's layers with the learned potential PET-MAD (208 atoms): 9,397 s on 16 vCPUs (AMD EPYC).", "anneals by molecular dynamics, and relaxations with a learned potential, and not DFT (152 atoms): 125 s on one shared H100.", "relaxations with a learned potential, and not DFT, 2 runs (152 to 157 atoms): 2 to 3 s each on one shared H100.", "rev-vdW-DF2 relaxation of a slab in our DFT code, 10 runs (152 to 157 atoms): 181 to 1,785 s each on 16 vCPUs (AMD EPYC, Intel Xeon).", "rev-vdW-DF2 single point on a slab in our DFT code, with a search for lower electronic states, 4 runs (152 to 157 atoms): 73 to 511 s each on 16 vCPUs (AMD EPYC, Intel Xeon).", "a search for a fragment's poses with the learned potential PET-MAD (101 atoms): 338 s on 16 vCPUs (AMD EPYC).", "a search for a fragment's poses among spectators with the learned potential PET-MAD (157 atoms): 961 s on 16 vCPUs (Intel Xeon).", "a search for spectators' places around a held fragment with the learned potential PET-MAD (157 atoms): 347 s on 16 vCPUs (AMD EPYC).", "r²SCAN+rVV10 single point on a slab in our DFT code, with a search for lower electronic states, 2 runs (152 to 157 atoms): 179 to 607 s each on 16 vCPUs (AMD EPYC, Intel Xeon).", "optB88-vdW single point on a slab in our DFT code, with a search for lower electronic states, 2 runs (152 to 157 atoms): 48 to 105 s each on 16 vCPUs (AMD EPYC, Intel Xeon).", "RPBE single point on a slab in our DFT code, with a search for lower electronic states, 2 runs (152 to 157 atoms): 45 to 46 s each on 16 vCPUs (AMD EPYC).", "rev-vdW-DF2 force constants of an adsorbate by finite differences in our DFT code (157 atoms): 1,076 s on 16 vCPUs (Intel Xeon)."]}